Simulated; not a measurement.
{"formula": "La2Rh3Cu", "space_group": "R-3m", "property": "relaxed structure and formation energy", "method": {"name": "r²SCAN", "program": "dft", "known_error": "On alloys and other crystals with few anions or none in our tests, it missed measured formation enthalpies by 0.05 eV per atom and volumes by 1.5% on average. Its competing phases and elements may have used any of our builds. Put on one zero, their energies agreed within 0.13 meV per atom in nine of ten, but about one magnetic run in fifty ended in another state."}, "notes": ["A learned potential took the relaxation's first steps, and DFT finished it. No distortion of lower symmetry was looked for, except any that an order of spins or orbitals brings, so the crystal may be unstable against one.", "The hull is built from a list of measured and predicted phases of these elements, in the same method. Most of those were relaxed by a learned potential and then loosely by DFT, which in a few left the potential's cell as it was.", "In our tests the cohesive energies of 22 transition metals missed by 0.4 eV per atom on average, and a compound carries its elements' errors in proportion.", "The states at the Fermi level are averaged over about 0.1 eV.", "The formation energy is relative to double hcp La, fcc Rh and fcc Cu.", "Our list of phases has no other structure of this formula, so none was compared."], "values": {"formation_energy_eV_per_atom": -0.635, "energy_above_hull_meV_per_atom": 11, "cohesive_energy_eV_per_atom": 5.31, "band_gap_eV": 0.0, "states_at_fermi_level_per_eV_per_atom": 0.53, "unenhanced_sommerfeld_coefficient_mJ_per_K2_per_mol_of_atoms": 1.24, "density_g_per_cm3": 9.8, "volume_Å3_per_atom": 18.35, "magnetic_order": "none", "dimensions_of_bonding": 3, "is_polar": false, "nearest_neighbours_Å": {"Rh–Cu": 2.61, "La–Rh": 2.98}, "neighbours": {"La": "9 Rh (3 at 2.98 and 6 at 3.21 Å), 4 La (1 at 3.21 and 3 at 3.33 Å) and 3 Cu at 3.24 Å", "Rh": "2 Cu at 2.61 Å, 4 Rh at 2.78 Å and 6 La (2 at 2.98 and 4 at 3.21 Å) [icosahedron]", "Cu": "6 Rh at 2.61 Å and 6 La at 3.24 Å [icosahedron]"}, "lowest_mixture_of_other_formulas": [{"formula": "LaRh2", "space_group": "Fd-3m", "share_of_atoms": 0.5, "formation_energy_eV_per_atom": -0.731, "structure_is_from": "the Materials Project"}, {"formula": "LaRh", "space_group": "P6_3/mmc", "share_of_atoms": 0.25, "formation_energy_eV_per_atom": -0.812, "structure_is_from": "Alexandria"}, {"formula": "LaRhCu4", "space_group": "Cmmm", "share_of_atoms": 0.25, "formation_energy_eV_per_atom": -0.31, "structure_is_by_analogy": true}], "energy_above_that_mixture_meV_per_atom": 11}, "structure": {"cell": {"a": 5.555, "c": 12.363}, "sites": [["La", "6c", 0, 0, 0.3701], ["Rh", "9d", 0.5, 0, 0.5], ["Cu", "3a", 0, 0, 0]], "relaxed_in": "r²SCAN", "before_relaxation": {"source": "a guess, made by putting other elements into another crystal's structure, and relaxing or resizing it with learned potentials", "space_group": "R-3m", "cell": {"a": 5.566, "c": 12.347}, "sites": [["La", "6c", 0, 0, 0.3677], ["Rh", "9d", 0.5, 0, 0.5], ["Cu", "3a", 0, 0, 0]]}}, "notes_on_the_results": {"notes": ["The relaxed crystal is itself among the listed phases, one built by analogy with a form of Pr₂Rh₃Cu.", "No lower state came from starting with parallel spins."]}, "run_times": {"relaxation_and_ground_state": ["The learned potential PET-MAD, first guess at the structure, which DFT may not use (6 atoms): 18 s on 4 vCPUs (AMD EPYC).", "r²SCAN single point, 5 runs (6 atoms): from 6 s (7×7×7 k-mesh, light settings) to 17 s (900 k-points) on 4 vCPUs (AMD EPYC), summing to 53 s.", "r²SCAN relaxation (6 atoms, 7×7×7 k-mesh, 5 steps): 15 s on 4 vCPUs (AMD EPYC).", "r²SCAN relaxation (6 atoms, 900 k-points, 4 steps): 9 s on 16 vCPUs (AMD EPYC).", "r²SCAN single point with band energies (6 atoms, 500 k-points, bands at 247 k-points): 20 s on 4 vCPUs (AMD EPYC).", "Together these used 9.5 vCPU-minutes."]}}